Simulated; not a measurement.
{"step": "AlH(CH3)2* → AlH(CH3)* + CH3*", "covered_by": "Al*, 16 in the cell, or 14.9 a nm²", "face": "RuAl(100)", "about": "Part of a network of reactions for the thermal atomic layer deposition of RuAl on itself. The slab was cut from the crystal at rev-vdW-DF2's lattice (a = 2.993 Å), and is 8.8 Å thick, with its lowest 57% of atoms held and Al outermost. In rev-vdW-DF2 it had the lowest surface energy of 8 endings of 5 low-index faces that aren't polar, each in its smallest cell, at chemical potentials midway between those of the film's equilibria with its two neighbouring solids. In rev-vdW-DF2's tests of this slab with Cl, CO and an adatom, a finer k-mesh than the energies' moved an energy of adsorption by up to 0.02 eV (0.9%), a wider cell (where the site was the same) by 0.02 eV (0.9%), and more held layers by 0.02 eV (1.2%), where the percentages are of those energies' mean size.", "method": "Plane-wave PAW DFT in our DFT code. rev-vdW-DF2 made the structures and vibrations, from starts that learned potentials proposed, and r²SCAN+rVV10, optB88-vdW and RPBE are single points on those structures. optB88-vdW is close kin to rev-vdW-DF2, so their agreement shows little. RPBE has no dispersion, so it binds large fragments too weakly, to the slab and to each other. A star marks what is adsorbed. Energies are electronic, with no zero-point energy unless they say so. PET-MAD ran with D3 dispersion. The slab is Al48Ru36, with its lowest 48 atoms held, in a cell of 1.07 nm² by 30 Å, with a dipole correction. Its k-mesh is 2×2 shifted for structures and 3×3 for energies, which are extrapolated from a Gaussian smearing of 0.2 eV. Each energy had a search for lower electronic states. rev-vdW-DF2's also tested for a magnet, and the other methods have spin only where it found one. In a bond or a structure the slab's atoms are marked (s) and the layer's (l), and z is from the slab's highest atom under the layer alone. Atoms count as bonded within 1.22 times the sum of their covalent radii plus 0.1 Å, and hollows of different stacking aren't told apart. Wavenumbers are with the slab held still, so by the reduced mass the stretch of a bond to one of its atoms is too low, by up to about half where that atom is much the lighter. The layer is held still too, so the stretch of a heavy atom's bond to one of its light atoms can be several times too low. The layer serves as the surface. Its atoms stay near their places in the lowest arrangement found in which all touch the slab, and none of the slab's moves by over about 1.8 Å. Each energy is taken against that layer alone. Whatever the equation names is added to the whole layer. Whether such a layer would form, or last at a process's temperature, isn't tested here. Each reactant and product is at its lowest found, in a cell of its own with the whole layer.", "the_layer_alone_in_rev-vdW-DF2": {"copies_by_their_bonds": {"Al to 4 Al and 1 Ru": 8, "Al to 4 Al": 4, "no bond to the slab": 4}, "contacts_of_bonding_length_between_copies": {"Al–Al": 40}}, "search": "The learned potential PET-MAD began 18 scans and 40 guesses with the bonds half made, and refined the lowest. DFT tried 3 of its lowest paths, and a lower one may exist. Moves between sites are taken to be faster than the step.", "known_errors": ["Against 15 barriers of small molecules on Ru, Rh, Ir and NiAl, derived from measurements (three are those of functionals that match molecular beams, one of them RPBE), the mean absolute error was 0.41 eV (46% of the mean size) in rev-vdW-DF2, 0.50 (55%) in r²SCAN+rVV10, 0.35 (39%) in optB88-vdW and 0.16 (18%) in RPBE. On average rev-vdW-DF2 put the 7 from the gas 0.56 eV (77%) too low, the 5 splittings on the surface 0.29 eV (31%) too low and the 3 recombinations 0.28 eV (22%) too high. In rev-vdW-DF2, 29 differences between them of over 0.2 eV (0.87 on average) were 58% off, and 86% had the right sign. So rev-vdW-DF2 missed our pass mark (0.2 eV and 25%, with differences under 50% off and 85% right in sign). RPBE met it. Trends between faces are barely tested. No measured case had a halogen, a precursor or a large ligand, or was on Mo or a silicide.", "In all 26 whole reactions that were checked against tabulated enthalpies (of metal halides, carbonyls and RuO₄), all four methods put the way from the gaseous precursor to the film too far uphill, by a mean 1.6 to 1.9 eV a molecule (47% to 57% of the mean size). Their spread doesn't show this error, and how it's shared among the steps is unknown.", "That check is of clean faces. Among spectators only two values were checked, water's binding among O on Ru and CO's barrier to burning among O on Rh (with 0.44 of a layer, against the measured 0.5), and the mean absolute error was 0.18 eV (20% of the mean size) in rev-vdW-DF2, 0.33 (37%) in r²SCAN+rVV10, 0.18 (21%) in optB88-vdW and 0.27 (30%) in RPBE. These are too few for a pass.", "A lower arrangement may exist. A fragment that is no step's reactant has seldom had such a start.", "Of 161 random states and tops on covered faces, a search twice as long from another seed found one lower by over 0.1 eV for 29 (18%), by 1.12 eV at most, and only a higher one for 25. It found one for 1 of the 2 that had none.", "In 14 random cases with no spin in the narrower cells, VASP's r²SCAN+rVV10 gave the saddles' heights over their two ends within 0.008 eV of this program's on average (1.0% of their mean size), and 0.04 eV at worst."], "outcome": "The top is a saddle that was converged on DFT's forces, with a negative curvature along its mode. DFT relaxations from its two sides gave the structures before and after it. Those could stop at 0.05 eV/Å, so either may be a shelf and no true minimum.", "top_above_the_reactants_eV": {"covered": {"rev-vdW-DF2": 0.48, "r²SCAN+rVV10": 0.39, "optB88-vdW": 0.56, "RPBE": 0.7, "range": "0.31 eV, 58% of their mean size (0.17 eV without RPBE)"}, "clean": {"rev-vdW-DF2": 0.67, "r²SCAN+rVV10": 0.81, "optB88-vdW": 0.65, "RPBE": 0.69}}, "top_above_the_free_molecule_eV": {"covered": {"rev-vdW-DF2": -0.98, "r²SCAN+rVV10": -1.33, "optB88-vdW": -0.95, "RPBE": -0.25, "range": "1.08 eV, 123% of their mean size (0.38 eV without RPBE)", "signs": "agree"}, "clean": {"rev-vdW-DF2": -1.32, "r²SCAN+rVV10": -1.43, "optB88-vdW": -1.32, "RPBE": -0.59}}, "top_above_the_products_eV": {"covered": {"rev-vdW-DF2": 0.57, "r²SCAN+rVV10": 0.66, "optB88-vdW": 0.59, "RPBE": 0.64, "range": "0.09 eV, 15% of their mean size (0.09 eV without RPBE)"}, "clean": {"rev-vdW-DF2": 0.17, "r²SCAN+rVV10": 0.09, "optB88-vdW": 0.21, "RPBE": 0.34}}, "reaction_energy_eV": {"covered": {"rev-vdW-DF2": -0.09, "r²SCAN+rVV10": -0.27, "optB88-vdW": -0.03, "RPBE": 0.05, "range": "0.32 eV, 291% of their mean size (0.24 eV without RPBE)", "signs": "differ, but only by RPBE's"}, "clean": {"rev-vdW-DF2": 0.5, "r²SCAN+rVV10": 0.72, "optB88-vdW": 0.45, "RPBE": 0.34}}, "rise_of_the_top_from_the_clean_face_eV": {"rev-vdW-DF2": 0.34, "r²SCAN+rVV10": 0.1, "optB88-vdW": 0.37, "RPBE": 0.35, "range": "0.27 eV, 93% of their mean size (0.27 eV without RPBE)", "signs": "agree"}, "rates": {"about": "By transition-state theory, at kT/h over the highest in free energy of the top and the two sides, with no tunnelling, diffusion or count of equivalent paths. Where two fragments meet, a constant is per site, and is to be multiplied by both coverages. The adsorbate's atoms vibrate harmonically on a rigid slab, with imaginary modes and those under 50 cm⁻¹ raised to that, which understates the entropy of what is loosely bound. They leave out the layer's own vibrations and the entropy of its arrangements.", "°C": [200, 300, 400], "forward": {"rev-vdW-DF2_zero_point_change_to_the_top_eV": -0.01, "rev-vdW-DF2_prefactor_over_the_top_at_300_°C_per_s": "7.9e+11", "log10_rate_constant_per_s": {"rev-vdW-DF2": [7.0, 7.8, 8.4], "r²SCAN+rVV10": [7.9, 8.6, 9.1], "optB88-vdW": [6.1, 7.1, 7.8], "RPBE": [4.6, 5.9, 6.8], "range": [3.3, 2.7, 2.3], "range_without_RPBE": [1.8, 1.5, 1.3]}}, "backward": {"rev-vdW-DF2_zero_point_change_to_the_top_eV": -0.01, "rev-vdW-DF2_prefactor_over_the_top_at_300_°C_per_s": "9.0e+11", "log10_rate_constant_per_s": {"rev-vdW-DF2": [6.0, 7.0, 7.8], "r²SCAN+rVV10": [5.0, 6.2, 7.1], "optB88-vdW": [5.7, 6.8, 7.5], "RPBE": [5.2, 6.3, 7.2], "range": [1.0, 0.8, 0.7], "range_without_RPBE": [1.0, 0.8, 0.7]}}, "from_the_gas": {"about": "Of an ideal gas that is trapped at every collision, and then either leaves or takes this step, on 15 sites a nm².", "collisions_per_site_and_s_at_10_Pa": [11000.0, 9600.0, 8900.0], "log10_chance_per_collision": {"rev-vdW-DF2": [0.0, 0.0, 0.0], "r²SCAN+rVV10": [0.0, 0.0, 0.0], "optB88-vdW": [0.0, 0.0, 0.0], "RPBE": [-3.2, -3.5, -3.7], "range": [3.2, 3.5, 3.7], "range_without_RPBE": [0.0, 0.0, 0.0]}}}, "in_rev-vdW-DF2": {"apart": {"AlH(CH3)2*": "Al to 2 Al; H to 1 Al", "AlH(CH3)*": "Al to 3 Al; H to 1 Al", "CH3*": "C to 1 Al"}, "along_the_path": {"before": {"eV_against_the_top_on_the_structures_mesh": -0.1, "parting_Al1–C6_Å": 2.15, "bonded": "Al to 3 Al; C to 1 Al; H to 1 Al"}, "top": {"eV_against_the_top_on_the_structures_mesh": 0.0, "parting_Al1–C6_Å": 2.71, "bonded": "Al to 3 Al; C to 1 Al; H to 1 Al"}, "after": {"eV_against_the_top_on_the_structures_mesh": -0.67, "parting_Al1–C6_Å": 4.67, "bonded": "Al to 5 Al; C to 1 Al; H to 1 Al"}}, "at_the_top": {"bonds_to_the_slab_Å": {"Al1–Al(l)": [2.56, 2.83, 2.86], "C6–Al(l)": [2.04], "H10–Al(l)": [1.73]}, "own_bonds_Å": {"Al1–C2": 1.96, "Al1–H10": 1.79}, "bader_charge_e": -1.17, "bader_charges_e": {"Al1": 1.08, "C2": -0.71, "C6": -0.77}, "work_function_eV": {"the_layer_alone": 4.3, "with_it": 3.95}, "wavenumbers_cm-1": "93i 56 78 113 124 145 164 169 211 428 530 564 621 648 651 659 1084 1161 1168 1333 1382 1391 1392 1405 2914 2934 2978 3014 3022 3023", "structure_Å": "Al1 0.00 0.00 4.05; C2 -1.07 0.40 5.64; H3 -0.55 0.13 6.57; H4 -1.31 1.48 5.67; H5 -2.03 -0.15 5.60; C6 0.77 -2.37 5.11; H7 1.31 -1.54 5.60; H8 -0.21 -2.50 5.59; H9 1.36 -3.27 5.33; H10 1.69 0.39 4.46; Al(l) 0.28 -0.33 1.53; Al(l) 2.61 0.26 3.01; Al(l) 0.70 -2.60 3.09"}}, "notes": ["Past the top further bonds part, to give Al(CH3)* + CH3* + H*, so the path doesn't end at the equation's products."], "doubts": ["Some of these results are doubtful; see the notes after them."], "notes_on_the_results": {"doubts": ["The layer itself may not last. In rev-vdW-DF2 a structure of it in which a copy rose out of contact with the slab lay 0.46 eV lower, and was set aside."]}, "run_times": ["a search for a fragment's layers with the learned potential PET-MAD (108 atoms): 731 s on 16 vCPUs (AMD EPYC).", "anneals by molecular dynamics, and relaxations with a learned potential, and not DFT (100 atoms): 118 s on one shared H100.", "relaxations with a learned potential, and not DFT (100 atoms): 1 s on one shared H100.", "rev-vdW-DF2 relaxation of a slab in our DFT code, 5 runs (100 atoms): 37 to 77 s each on 16 vCPUs (AMD EPYC, Intel Xeon).", "rev-vdW-DF2 single point on a slab in our DFT code, with a search for lower electronic states, 4 runs (100 to 110 atoms): 21 to 1,519 s each on 16 vCPUs (AMD EPYC, Intel Xeon).", "a search for a fragment's poses with the learned potential PET-MAD (110 atoms): 1,181 s on 16 vCPUs (AMD EPYC).", "a search for a step's saddles with the learned potential PET-MAD (110 atoms): 863 s on 16 vCPUs (Intel Xeon).", "rev-vdW-DF2 search for a saddle and its ends in our DFT code, with the learned potential PET-MAD choosing the steps (110 atoms): 3,430 s on 16 vCPUs (Intel Xeon).", "r²SCAN+rVV10 single point on a slab in our DFT code, with a search for lower electronic states, 2 runs (100 to 110 atoms): 263 to 452 s each on 16 vCPUs (Intel Xeon).", "optB88-vdW single point on a slab in our DFT code, with a search for lower electronic states, 2 runs (100 to 110 atoms): 52 to 107 s each on 16 vCPUs (AMD EPYC, Intel Xeon).", "RPBE single point on a slab in our DFT code, with a search for lower electronic states, 2 runs (100 to 110 atoms): 59 to 152 s each on 16 vCPUs (Intel Xeon).", "rev-vdW-DF2 force constants of an adsorbate by finite differences in our DFT code, 2 runs (110 atoms): 533 to 882 s each on 16 vCPUs (AMD EPYC, Intel Xeon)."]}